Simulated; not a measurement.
{"formula": "CaLaAlO4", "space_group": "I4mm", "property": "Bader charges", "method": {"name": "r²SCAN, with Bader's analysis of the density", "program": "our DFT code", "known_error": "In our tests on over 100 crystals, our DFT code's and VASP's mean charges of an element differed by 0.01 e in the median, and by about 0.3 e at most, in perchlorates, where our DFT code's match a calculation with all the electrons."}, "notes": ["Sites are numbered by element in the order of the structure's list, and are given only where an element's atoms differ by 0.05 e or more.", "A Bader charge is not an oxidation state: in a salt it's usually smaller, and in an alloy it also counts how the atoms share the space.", "Our own script averages the atoms' charges, and gives any maximum of the density on a bond between two like atoms of a non-metal or metalloid to those atoms.", "The remaining notes are on the crystal's structure and ground state.", "The gap in r²SCAN is typically 20 to 30% too narrow, by our tests."], "values": {"mean_charges_e": {"Ca": 1.58, "La": 2.11, "Al": 2.58, "O": -1.57}, "charges_of_unlike_sites_e": {"O1": -1.56, "O2": -1.49, "O3": -1.61}, "mean_basin_volumes_Å3": {"Ca": 11.6, "La": 17.2, "Al": 3.1, "O": 13.2}}, "structure": {"cell": {"a": 3.701, "c": 12.346}, "sites": [["Ca", "2a", 0, 0, 0], ["La", "2a", 0, 0, 0.2844], ["Al", "2a", 0, 0, 0.6285], ["O", "2a", 0, 0, 0.4765], ["O", "2a", 0, 0, 0.8103], ["O", "4b", 0, 0.5, 0.1407]], "relaxed_in": "r²SCAN", "starting_structure": "a calculated one, made by putting other elements into a structure from the Materials Project or the Crystallography Open Database and relaxing it with the learned potential PET-OMat"}, "ground_state": {"method": "r²SCAN", "program": "our DFT code", "energy_above_hull_meV_per_atom": 29, "magnetic_order": "none"}, "run_times": {"this_property": ["Our DFT code, r²SCAN single point with Bader charges (7 atoms, 512 k-points): 10 s on 4 vCPUs (AMD EPYC)."]}}